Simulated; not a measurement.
{"step": "SiH4* + Cl* → SiH3* + HCl*", "covered_by": "Cl*, 6 in the cell, or 5.6 a nm²", "face": "Rh(211)", "about": "Part of a network of reactions for the thermal atomic layer deposition of Rh on itself. The slab was cut from the crystal at rev-vdW-DF2's lattice (a = 3.811 Å), and is 8.4 Å thick, with its lowest 50% of atoms held. It has (111) terraces three atoms wide, between (100) steps. In rev-vdW-DF2's tests of this slab with Cl, CO and an adatom, a finer k-mesh than the energies' moved an energy of adsorption by up to 0.02 eV (1.3%), a wider cell (where the site was the same) by 0.006 eV (0.4%), and more held layers by 0.03 eV (1.7%), where the percentages are of those energies' mean size. The clean slab has no moment in rev-vdW-DF2, but r²SCAN+rVV10 has a magnetic state that is 2 meV an atom lower, which isn't used.", "method": "Plane-wave PAW DFT in our DFT code. rev-vdW-DF2 made the structures and vibrations, from starts that learned potentials proposed, and r²SCAN+rVV10, optB88-vdW and RPBE are single points on those structures. optB88-vdW is close kin to rev-vdW-DF2, so their agreement shows little. RPBE has no dispersion, so it binds large fragments too weakly, to the slab and to each other. A star marks what is adsorbed. Energies are electronic, with no zero-point energy unless they say so. PET-MAD ran with D3 dispersion. The slab is Rh72, with its lowest 36 atoms held, in a cell of 1.07 nm² by 25 Å, with a dipole correction. Its k-mesh is 2×2 shifted for structures and 3×3 for energies, which are extrapolated from a Gaussian smearing of 0.2 eV. Each energy had a search for lower electronic states. rev-vdW-DF2's also tested for a magnet, and the other methods have spin only where it found one. In a bond or a structure the slab's atoms are marked (s) and the layer's (l), and z is from the slab's highest atom under the layer alone. Atoms count as bonded within 1.22 times the sum of their covalent radii plus 0.1 Å, and hollows of different stacking aren't told apart. Wavenumbers are with the slab held still, so by the reduced mass the stretch of a bond to one of its atoms is too low, by up to about half where that atom is much the lighter. The layer is held still too, so the stretch of a heavy atom's bond to one of its light atoms can be several times too low. The layer's copies are spectators, and whatever the equation names is added to them. Every structure has that same count, which stay whole on the slab but are arranged anew, and its energy is taken against the layer alone, as its own search arranged it, which needn't be the lowest way. What is added can squeeze the spectators into the rest of a small cell, which can cost more than on a wide face at this coverage. Only a metal atom that is added, bare or in a complex, may bond to spectators, and not if one of its ligands is their like. Any other bond to one counts as another species, and so as another step. Whether such a layer would form, or last at a process's temperature, isn't tested here. Each reactant and product is at its lowest found, in a cell of its own with the whole layer. But SiH4* was sought by landing the free molecule, so a lower form may lie behind a barrier. A path may pass through such a form, and the values still count from the given one.", "the_layer_alone_in_rev-vdW-DF2": {"copies_by_their_bonds": {"Cl to 3 Rh": 3, "Cl to 2 Rh": 3}}, "search": "The learned potential PET-MAD began 36 scans and 80 guesses with the bonds half made, and refined the lowest. DFT tried 1 of its lowest paths, and a lower one may exist. Moves between sites, of the spectators too, are taken to be faster than the step.", "known_errors": ["Against 15 barriers of small molecules on Ru, Rh, Ir and NiAl, derived from measurements (three are those of functionals that match molecular beams, one of them RPBE), the mean absolute error was 0.41 eV (46% of the mean size) in rev-vdW-DF2, 0.50 (55%) in r²SCAN+rVV10, 0.35 (39%) in optB88-vdW and 0.16 (18%) in RPBE. On average rev-vdW-DF2 put the 7 from the gas 0.56 eV (77%) too low, the 5 splittings on the surface 0.29 eV (31%) too low and the 3 recombinations 0.28 eV (22%) too high. In rev-vdW-DF2, 29 differences between them of over 0.2 eV (0.87 on average) were 58% off, and 86% had the right sign. So rev-vdW-DF2 missed our pass mark (0.2 eV and 25%, with differences under 50% off and 85% right in sign). RPBE met it. Trends between faces are barely tested. No measured case had a halogen, a precursor or a large ligand, or was on Mo or a silicide.", "That check is of clean faces. Among spectators only two values were checked, water's binding among O on Ru and CO's barrier to burning among O on Rh (with 0.44 of a layer, against the measured 0.5), and the mean absolute error was 0.18 eV (20% of the mean size) in rev-vdW-DF2, 0.33 (37%) in r²SCAN+rVV10, 0.18 (21%) in optB88-vdW and 0.27 (30%) in RPBE. These are too few for a pass.", "A lower arrangement may exist. A fragment that is no step's reactant has seldom had such a start.", "Of 161 random states and tops on covered faces, a search twice as long from another seed found one lower by over 0.1 eV for 29 (18%), by 1.12 eV at most, and only a higher one for 25. It found one for 1 of the 2 that had none.", "In 14 random cases with no spin in the narrower cells, VASP's r²SCAN+rVV10 gave the saddles' heights over their two ends within 0.008 eV of this program's on average (1.0% of their mean size), and 0.04 eV at worst."], "outcome": "On the lowest proposed path DFT couldn't converge this step's saddle, so the barrier is only an estimate, which may be too high or too low. The top is no stationary point: DFT relaxed it with its reacting coordinates held where PET-MAD's path was highest, and with springs on any other bond within the adsorbate that was about to part. Its distances from the slab were held too, as a first relaxation slid away from that point or was otherwise unsound. ", "reaction_energy_eV": {"covered": {"rev-vdW-DF2": -1.77, "r²SCAN+rVV10": -2.2, "optB88-vdW": -1.4, "RPBE": -1.12, "range": "1.08 eV, 67% of their mean size (0.80 eV without RPBE)", "signs": "agree"}}, "in_rev-vdW-DF2": {"apart": {"SiH4*": "it lies clear of the slab", "Cl*": "Cl to 2 Rh", "HCl*": "Cl to 1 Rh", "SiH3*": "Si to 5 Rh; H to 1 Rh (×3)"}, "at_the_top": {"bonds_to_the_slab_Å": {"Si1–Rh(s)": [2.4], "H5–Rh(s)": [1.76, 1.82], "Cl6–Rh(s)": [2.38, 2.45]}, "own_bonds_Å": {"Si1–H2": 1.5, "Si1–H3": 1.5, "Si1–H4": 1.49}, "bader_charge_e": -0.06, "bader_charges_e": {"Si1": 2.22, "H2": -0.63, "H3": -0.64, "H4": -0.64, "H5": -0.02, "Cl6": -0.34}, "work_function_eV": {"the_layer_alone": 5.68, "with_it": 5.62}, "wavenumbers_cm-1": "307i 81 109 120 121 213 263 281 471 501 830 834 899 928 966 2106 2136 2158", "to_the_nearest_spectators_Å": ["Si1–Cl(l) 3.13", "Cl6–Cl(l) 3.49", "Si1–Cl(l) 3.54"], "structure_Å": "Si1 0.00 0.00 2.40; H2 0.92 -0.94 3.12; H3 0.53 1.39 2.56; H4 -1.34 -0.12 3.03; H5 -0.57 -2.32 0.50; Cl6 0.49 -3.63 1.50; Rh(s) 0.21 -0.72 0.11; Rh(s) -0.21 -3.50 -0.76; Rh(s) 2.21 -2.70 0.03; Cl(l) 2.63 -0.48 0.77; Cl(l) 3.02 -6.03 1.21; Cl(l) -2.24 2.62 1.58"}}, "doubts": ["Some of these results are doubtful; see the notes after them."], "notes_on_the_results": {"doubts": ["In rev-vdW-DF2 2 of 5 starts of SiH4* didn't stay as they were. The lowest of those became SiH3* + H*, 0.69 eV below the given state, which may be short-lived.", "On PET-MAD 49 of 56 starts of SiH4* broke up, so it may split where it reaches the slab, as most of those starts put it in a ready hole in the layer. Its state is only the lowest that stayed whole.", "In rev-vdW-DF2 1 of 5 starts of SiH3* didn't stay as they were. The lowest of those became SiH2* + H*, 0.88 eV above the given state, which may be short-lived.", "In rev-vdW-DF2 2 of 3 starts of SiH3* on the clean face didn't stay as they were. The lowest of those became SiH* + 2 H*, 1.29 eV below the given state, which may be short-lived."]}, "run_times": ["a search for a fragment's layers with the learned potential PET-MAD (90 atoms): 3,252 s on 16 vCPUs (AMD EPYC).", "anneals by molecular dynamics, and relaxations with a learned potential, and not DFT (78 atoms): 102 s on one shared H100.", "relaxations with a learned potential, and not DFT (78 atoms): 1 s on one shared H100.", "rev-vdW-DF2 relaxation of a slab in our DFT code, 5 runs (78 atoms): 85 to 155 s each on 16 vCPUs (AMD EPYC).", "rev-vdW-DF2 single point on a slab in our DFT code, with a search for lower electronic states, 3 runs (78 to 84 atoms): 26 to 336 s each on 16 vCPUs (AMD EPYC).", "a search for a fragment's poses with the learned potential PET-MAD (77 atoms): 154 s on 16 vCPUs (AMD EPYC).", "a search for a fragment's poses among spectators with the learned potential PET-MAD (83 atoms): 590 s on 16 vCPUs (AMD EPYC).", "a search for a step's saddles with the learned potential PET-MAD (84 atoms): 3,757 s on 16 vCPUs (AMD EPYC).", "rev-vdW-DF2 search for a saddle and its ends in our DFT code, with the learned potential PET-MAD choosing the steps (84 atoms): 1,445 s on 16 vCPUs (AMD EPYC).", "r²SCAN+rVV10 single point on a slab in our DFT code, with a search for lower electronic states, 2 runs (78 to 84 atoms): 231 to 249 s each on 16 vCPUs (AMD EPYC).", "optB88-vdW single point on a slab in our DFT code, with a search for lower electronic states, 2 runs (78 to 84 atoms): 74 to 81 s each on 16 vCPUs (AMD EPYC, Intel Xeon).", "RPBE single point on a slab in our DFT code, with a search for lower electronic states, 2 runs (78 to 84 atoms): 60 to 128 s each on 16 vCPUs (AMD EPYC, Intel Xeon).", "rev-vdW-DF2 relaxation of a held top in our DFT code, with the learned potential PET-MAD choosing the steps (84 atoms): 135 s on 16 vCPUs (AMD EPYC).", "rev-vdW-DF2 force constants of an adsorbate by finite differences in our DFT code (84 atoms): 638 s on 16 vCPUs (AMD EPYC)."]}